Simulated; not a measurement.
{"series": "on β-Si₃N₄(0001) with 6.0 NH₂ and 6.0 NH per nm²: first Si₂Cl₆ binds at N–H and loses Cl as HCl; and in this step HY replaces the grafted group's Cl with Y, releasing HCl", "what_changes": "the molecule HY", "about": "These values are gathered from the members' own records, and the series may have further members that aren't given here. A pair of members is compared in the methods that have both. The methods disagree on it if two put it in opposite orders, each by more than any stated margin, and it's otherwise too close to tell if one is within that margin. Signs are counted likewise. A percentage is null where the mean size is within the margin. Agreement between methods doesn't show that they're right.", "quantities": [{"quantity": "the saddle's energy from the gas, in eV", "methods_and_checks": ["Plane-wave PAW DFT on slabs in the DFT code, with no zero-point terms. A learned potential proposed the structures, r²SCAN+rVV10 converged them, and any other method is a single point on those. This sort of step missed our check against measurements. Against 4 measured apparent activation energies, of silanes with silica's OH and of water with Al–CH₃, with zero-point terms added, r²SCAN+rVV10 was off by 0.27 eV on average (31% of their mean size), and too low in 2. On the same structures the error was 0.26 eV (30%) in HSE06-D3(BJ), 0.28 eV (33%) in rev-vdW-DF2, 0.48 eV (56%) in RPBE. Of 5 differences over 0.3 eV between those cases, r²SCAN+rVV10 had the right sign in 3, and was off by 0.45 eV (55%) on average. One reference was measured in supercritical CO₂, and one is our slope through two measured rates. No barrier of a metal precursor, or on a nitride, was checked. As a rough test of energies, one molecule's ligand exchanges in r²SCAN+rVV10 released this share of a whole cycle's measured heat, which includes the film's condensation: 72% for Al₂O₃. RPBE has no dispersion term, so can put a state that dispersion binds, as it does a large adsorbed molecule, far too high. The methods' agreement is therefore also counted without it. A value “on a cluster” is a hybrid's on the slab, corrected to the named method on a cluster that is cut from it, and so isn't independent of that hybrid's."], "members": [{"member": "NH₃", "note": "Its own record lists a doubt. Its saddle is very loose, or another motion's.", "r²SCAN+rVV10": 0.09, "CCSD(T) on a cluster": 0.22, "HSE06-D3(BJ)": 0.11, "rev-vdW-DF2": 0.15, "RPBE": 0.62, "ωB97M-V": 0.2}, {"member": "N₂H₄", "note": "Its own record lists a doubt.", "r²SCAN+rVV10": 0.1, "CCSD(T) on a cluster": 0.13, "HSE06-D3(BJ)": 0.18, "rev-vdW-DF2": 0.16, "RPBE": 0.69, "ωB97M-V": 0.12}], "agreement": {"margin": 0.03, "all methods but CCSD(T) on a cluster and RPBE": {"on_each_member's_sign": {"agree": 2, "disagree": 0}, "on_each_pair's_order": {"agree": 0, "disagree": 1}}, "all methods": {"on_each_member's_sign": {"agree": 2, "disagree": 0}, "on_each_pair's_order": {"agree": 0, "disagree": 1}}, "HSE06-D3(BJ) against r²SCAN+rVV10": {"on_each_member's_sign": {"agree": 2, "disagree": 0}, "on_each_pair's_order": {"agree": 0, "disagree": 0, "too_close_to_tell": 1}, "mean_difference": 0.05, "mean_absolute_difference_as_percent_of_the_mean_size": 52.6, "mean_absolute_difference_in_changes_between_members_as_percent_of_their_mean_size": null}, "rev-vdW-DF2 against r²SCAN+rVV10": {"on_each_member's_sign": {"agree": 2, "disagree": 0}, "on_each_pair's_order": {"agree": 0, "disagree": 0, "too_close_to_tell": 1}, "mean_difference": 0.06, "mean_absolute_difference_as_percent_of_the_mean_size": 63.2, "mean_absolute_difference_in_changes_between_members_as_percent_of_their_mean_size": null}, "ωB97M-V against r²SCAN+rVV10": {"on_each_member's_sign": {"agree": 2, "disagree": 0}, "on_each_pair's_order": {"agree": 0, "disagree": 0, "too_close_to_tell": 1}, "mean_difference": 0.065, "mean_absolute_difference_as_percent_of_the_mean_size": 68.4, "mean_absolute_difference_in_changes_between_members_as_percent_of_their_mean_size": null}, "CCSD(T) on a cluster against r²SCAN+rVV10": {"on_each_member's_sign": {"agree": 2, "disagree": 0}, "on_each_pair's_order": {"agree": 0, "disagree": 0, "too_close_to_tell": 1}, "mean_difference": 0.08, "mean_absolute_difference_as_percent_of_the_mean_size": 84.2, "mean_absolute_difference_in_changes_between_members_as_percent_of_their_mean_size": null}, "RPBE against r²SCAN+rVV10": {"on_each_member's_sign": {"agree": 2, "disagree": 0}, "on_each_pair's_order": {"agree": 0, "disagree": 0, "too_close_to_tell": 1}, "mean_difference": 0.56, "mean_absolute_difference_as_percent_of_the_mean_size": 589.5, "mean_absolute_difference_in_changes_between_members_as_percent_of_their_mean_size": null}}}, {"quantity": "the adsorption energy, in eV", "methods_and_checks": ["Plane-wave PAW DFT on slabs in the DFT code, with no zero-point terms. A learned potential proposed the structures, r²SCAN+rVV10 converged them, and any other method is a single point on those. This sort of step missed our check against measurements. Against 4 measured apparent activation energies, of silanes with silica's OH and of water with Al–CH₃, with zero-point terms added, r²SCAN+rVV10 was off by 0.27 eV on average (31% of their mean size), and too low in 2. On the same structures the error was 0.26 eV (30%) in HSE06-D3(BJ), 0.28 eV (33%) in rev-vdW-DF2, 0.48 eV (56%) in RPBE. Of 5 differences over 0.3 eV between those cases, r²SCAN+rVV10 had the right sign in 3, and was off by 0.45 eV (55%) on average. One reference was measured in supercritical CO₂, and one is our slope through two measured rates. No barrier of a metal precursor, or on a nitride, was checked. As a rough test of energies, one molecule's ligand exchanges in r²SCAN+rVV10 released this share of a whole cycle's measured heat, which includes the film's condensation: 72% for Al₂O₃. RPBE has no dispersion term, so can put a state that dispersion binds, as it does a large adsorbed molecule, far too high. The methods' agreement is therefore also counted without it. A value “on a cluster” is a hybrid's on the slab, corrected to the named method on a cluster that is cut from it, and so isn't independent of that hybrid's."], "members": [{"member": "NH₃", "note": "Its own record lists a doubt.", "r²SCAN+rVV10": -0.59, "CCSD(T) on a cluster": -0.47, "HSE06-D3(BJ)": -0.54, "rev-vdW-DF2": -0.5, "RPBE": 0.12, "ωB97M-V": -0.54}, {"member": "N₂H₄", "note": "Its own record lists a doubt.", "r²SCAN+rVV10": -0.82, "CCSD(T) on a cluster": -0.73, "HSE06-D3(BJ)": -0.72, "rev-vdW-DF2": -0.72, "RPBE": 0.06, "ωB97M-V": -0.76}], "agreement": {"margin": 0.03, "all methods but CCSD(T) on a cluster and RPBE": {"on_each_member's_sign": {"agree": 2, "disagree": 0}, "on_each_pair's_order": {"agree": 1, "disagree": 0}}, "all methods": {"on_each_member's_sign": {"agree": 0, "disagree": 2}, "on_each_pair's_order": {"agree": 1, "disagree": 0}}, "HSE06-D3(BJ) against r²SCAN+rVV10": {"on_each_member's_sign": {"agree": 2, "disagree": 0}, "on_each_pair's_order": {"agree": 1, "disagree": 0}, "mean_difference": 0.075, "mean_absolute_difference_as_percent_of_the_mean_size": 10.6, "mean_absolute_difference_in_changes_between_members_as_percent_of_their_mean_size": 21.7}, "rev-vdW-DF2 against r²SCAN+rVV10": {"on_each_member's_sign": {"agree": 2, "disagree": 0}, "on_each_pair's_order": {"agree": 1, "disagree": 0}, "mean_difference": 0.095, "mean_absolute_difference_as_percent_of_the_mean_size": 13.5, "mean_absolute_difference_in_changes_between_members_as_percent_of_their_mean_size": 4.3}, "ωB97M-V against r²SCAN+rVV10": {"on_each_member's_sign": {"agree": 2, "disagree": 0}, "on_each_pair's_order": {"agree": 1, "disagree": 0}, "mean_difference": 0.055, "mean_absolute_difference_as_percent_of_the_mean_size": 7.8, "mean_absolute_difference_in_changes_between_members_as_percent_of_their_mean_size": 4.3}, "CCSD(T) on a cluster against r²SCAN+rVV10": {"on_each_member's_sign": {"agree": 2, "disagree": 0}, "on_each_pair's_order": {"agree": 1, "disagree": 0}, "mean_difference": 0.105, "mean_absolute_difference_as_percent_of_the_mean_size": 14.9, "mean_absolute_difference_in_changes_between_members_as_percent_of_their_mean_size": 13.0}, "RPBE against r²SCAN+rVV10": {"on_each_member's_sign": {"agree": 0, "disagree": 2}, "on_each_pair's_order": {"agree": 1, "disagree": 0}, "mean_difference": 0.795, "mean_absolute_difference_as_percent_of_the_mean_size": 112.8, "mean_absolute_difference_in_changes_between_members_as_percent_of_their_mean_size": 73.9}}}, {"quantity": "the reaction energy, in eV", "methods_and_checks": ["Plane-wave PAW DFT on slabs in the DFT code, with no zero-point terms. A learned potential proposed the structures, r²SCAN+rVV10 converged them, and any other method is a single point on those. This sort of step missed our check against measurements. Against 4 measured apparent activation energies, of silanes with silica's OH and of water with Al–CH₃, with zero-point terms added, r²SCAN+rVV10 was off by 0.27 eV on average (31% of their mean size), and too low in 2. On the same structures the error was 0.26 eV (30%) in HSE06-D3(BJ), 0.28 eV (33%) in rev-vdW-DF2, 0.48 eV (56%) in RPBE. Of 5 differences over 0.3 eV between those cases, r²SCAN+rVV10 had the right sign in 3, and was off by 0.45 eV (55%) on average. One reference was measured in supercritical CO₂, and one is our slope through two measured rates. No barrier of a metal precursor, or on a nitride, was checked. As a rough test of energies, one molecule's ligand exchanges in r²SCAN+rVV10 released this share of a whole cycle's measured heat, which includes the film's condensation: 72% for Al₂O₃. RPBE has no dispersion term, so can put a state that dispersion binds, as it does a large adsorbed molecule, far too high. The methods' agreement is therefore also counted without it. A value “on a cluster” is a hybrid's on the slab, corrected to the named method on a cluster that is cut from it, and so isn't independent of that hybrid's."], "members": [{"member": "NH₃", "note": "Its own record lists a doubt.", "r²SCAN+rVV10": 0.25, "HSE06-D3(BJ)": 0.28, "rev-vdW-DF2": 0.23, "RPBE": 0.25, "ωB97M-V": 0.22}, {"member": "N₂H₄", "note": "Its own record lists a doubt.", "r²SCAN+rVV10": 0.15, "HSE06-D3(BJ)": 0.22, "rev-vdW-DF2": 0.15, "RPBE": 0.42, "ωB97M-V": 0.12}], "agreement": {"margin": 0.03, "all methods but RPBE": {"on_each_member's_sign": {"agree": 2, "disagree": 0}, "on_each_pair's_order": {"agree": 1, "disagree": 0}}, "all methods": {"on_each_member's_sign": {"agree": 2, "disagree": 0}, "on_each_pair's_order": {"agree": 0, "disagree": 1}}, "HSE06-D3(BJ) against r²SCAN+rVV10": {"on_each_member's_sign": {"agree": 2, "disagree": 0}, "on_each_pair's_order": {"agree": 1, "disagree": 0}, "mean_difference": 0.05, "mean_absolute_difference_as_percent_of_the_mean_size": 25.0, "mean_absolute_difference_in_changes_between_members_as_percent_of_their_mean_size": 40.0}, "rev-vdW-DF2 against r²SCAN+rVV10": {"on_each_member's_sign": {"agree": 2, "disagree": 0}, "on_each_pair's_order": {"agree": 1, "disagree": 0}, "mean_difference": -0.01, "mean_absolute_difference_as_percent_of_the_mean_size": 5.0, "mean_absolute_difference_in_changes_between_members_as_percent_of_their_mean_size": 20.0}, "ωB97M-V against r²SCAN+rVV10": {"on_each_member's_sign": {"agree": 2, "disagree": 0}, "on_each_pair's_order": {"agree": 1, "disagree": 0}, "mean_difference": -0.03, "mean_absolute_difference_as_percent_of_the_mean_size": 15.0, "mean_absolute_difference_in_changes_between_members_as_percent_of_their_mean_size": 0.0}, "RPBE against r²SCAN+rVV10": {"on_each_member's_sign": {"agree": 2, "disagree": 0}, "on_each_pair's_order": {"agree": 0, "disagree": 1}, "mean_difference": 0.135, "mean_absolute_difference_as_percent_of_the_mean_size": 67.5, "mean_absolute_difference_in_changes_between_members_as_percent_of_their_mean_size": 270.0}}}]}